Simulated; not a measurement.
{"formula": "Bi2NiTiO6", "space_group": "R3", "property": "surface energy and band edges", "of": {"face": "(1 0 -1 4)", "terminations": ["O, with 2 O at 1.09 Å beneath it as cut", "O, with 2 O at 0.35 Å beneath it as cut"]}, "method": {"name": "r²SCAN+U (U = 2.4 eV on Ni and 1.4 eV on Ti) on a slab, with HSE06 for the band edges that are marked so", "program": "dft", "known_error": "We haven't tested such a face's values against measurement."}, "notes": ["The slab was started in the crystal's magnetic order, and no other was tried at the face.", "The moments are sizes, for each element's outermost atoms, however deep those lie. Each is within a sphere whose radius is about 0.4 of its atom's shortest bond, so a change in that bond at the face changes the value by that alone.", "The cut parts a slightly buckled plane of atoms, and a face that ends in the whole plane can have very different values.", "The cut breaks 9.0 Bi–O (2.25 to 2.54 Å), 6.8 Ni–O (2.04 to 2.14 Å) and 2.3 Ti–O (2.08 Å) bonds per nm², for the two new faces together.", "The slab's two sides differ, so its energy and stress are their means, and any pair of numbers is in the order of the terminations.", "With a U, the d or f electrons at a face may have several states, and no other was sought.", "The slab is bare and stoichiometric. A learned potential (PET-OMat) chose its cut and starting positions, from which r²SCAN+U relaxed it, with its middle held. A reconstruction may have been missed.", "The remaining notes are on the crystal's structure and ground state.", "In our tests on oxides of divalent Mn or Ni, the gap in r²SCAN with a U was mostly too narrow, by up to 1.8 eV.", "With spin–orbit coupling a gap in r²SCAN+U is usually too narrow, so it needn't be nearer the real one than the gap without.", "r²SCAN+U can choose the wrong magnetic order, or give one to a crystal that really has none."], "values": {"mean_surface_energy_J_per_m2": 0.94, "ionisation_energy_eV": null, "electron_affinity_eV": null, "mean_tensile_surface_stress_averaged_over_directions_N_per_m": 0.1, "outer_atoms_move_out_from_slab_middle_A": [{"O": -0.34}, {"O": -0.04}], "moment_within_spheres_of_topmost_atoms_μB": [{"Ni": 1.6}, {"Ni": 1.64}], "their_moment_within_spheres_in_the_crystal_μB": [{"Ni": 1.7}, {"Ni": 1.7}]}, "structure": {"cell": {"a": 5.577, "c": 13.894}, "sites": [["Bi", "3a", 0, 0, 0], ["Bi", "3a", 0, 0, 0.4938], ["Ni", "3a", 0, 0, 0.716], ["Ti", "3a", 0, 0, 0.2193], ["O", "9b", 0.1025, 0.3621, 0.7847], ["O", "9b", 0.1065, 0.768, 0.2828]], "relaxed_in": "r²SCAN+U (U = 2.4 eV on Ni and 1.4 eV on Ti)", "starting_structure": "a calculated one from the Alexandria database", "slab": {"atoms": 120, "thickness_A": 16.9, "surface_cell": {"a": 5.58, "b": 15.87, "gamma": 90.0}}}, "ground_state": {"method": "r²SCAN+U", "program": "dft", "energy_above_hull_meV_per_atom": 27, "magnetic_order": "antiferromagnetic"}, "notes_on_the_results": {"notes": ["Once relaxed, the slab seems to have an electric field inside, which tilts its levels from one face to the other. So its levels are unreliable, and aren't given as values.", "The values leave out spin–orbit coupling, which takes the crystal's gap from 2.97 to 2.68 eV, and can move both band edges."]}, "run_times": {"this_property": ["The learned potential PET-OMat, first guess at the structure, which DFT may not use (20 atoms): 9 s on 4 vCPUs (AMD EPYC).", "The learned potential PET-OMat, screening and relaxations of candidate slabs, 7 runs: from 9 s (at most 96 atoms) to 6.1 min (at most 200 atoms, 6 faces) on 16 vCPUs, summing to 16 min.", "r²SCAN+U single point, 22 runs (spin-polarised): from 17 s (20 atoms, 72 k-points) to 8.7 min (160 atoms, 8 k-points, cell with vacuum) on 16 vCPUs, summing to 76 min.", "r²SCAN+U single point, 2 runs (20 atoms, spin-polarised): 64 s (56 k-points) and 94 s (72 k-points) on 4 vCPUs (Intel Xeon).", "r²SCAN+U single point, 4 runs (spin-polarised, cell with vacuum): from 7.5 min (120 atoms, 40 k-points) to 20 min (100 atoms, 60 k-points) on 32 vCPUs (Intel Xeon), summing to 57 min.", "r²SCAN+U relaxation in a fixed cell, 6 runs (spin-polarised, cell with vacuum): from 77 s (80 atoms, 4 k-points, 7 steps) to 11 min (120 atoms, 6 k-points, 9 steps) on 16 vCPUs, summing to 27 min.", "r²SCAN+U single point with band energies, 3 runs (120 atoms, spin-polarised, cell with vacuum): from 5.0 min (9 k-points, bands at 14 k-points) to 21 min (8 k-points, bands at 22 k-points) on 16 vCPUs, summing to 36 min.", "r²SCAN+U single point with band energies (20 atoms, 32 k-points, bands at 1 k-point, spin-polarised): 24 s on 4 vCPUs (Intel Xeon).", "HSE06 single point with band energies (20 atoms, 32 k-points, bands at 1 k-point, spin-polarised): 90 s on 16 vCPUs (AMD EPYC).", "HSE06 single point, 3 runs (80 atoms, spin-polarised, cell with vacuum): from 7.8 min (4 k-points) to 15 min (3 k-points) on 16 vCPUs (Intel Xeon), summing to 31 min.", "Together these used 81 vCPU-hours.", "These runs were for 6 cuts of its faces together."]}}